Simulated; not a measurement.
{"formula": "Ca2PbHgCl8", "space_group": "P2/m", "property": "Bader charges", "method": {"name": "r²SCAN+rVV10, with Bader's analysis of the density", "program": "our DFT code", "known_error": "In our tests on over 100 crystals, our DFT code's and VASP's mean charges of an element differed by 0.01 e in the median, and by about 0.3 e at most, in perchlorates, where our DFT code's match a calculation with all the electrons."}, "notes": ["Sites are numbered by element in the order of the structure's list, and are given only where an element's atoms differ by 0.05 e or more.", "A Bader charge is not an oxidation state: in a salt it's usually smaller, and in an alloy it also counts how the atoms share the space.", "Our own script averages the atoms' charges, and gives any maximum of the density on a bond between two like atoms of a non-metal or metalloid to those atoms.", "The values leave out spin–orbit coupling.", "The remaining notes are on the crystal's structure and ground state.", "Without spin–orbit coupling, the gap in r²SCAN+rVV10 of a halide of Tl or Pb is typically about 10% too narrow."], "structure": {"cell": {"a": 6.203, "b": 8.319, "c": 6.483, "beta": 90.24}, "sites": [["Ca", "2i", 0, 0.2571, 0], ["Pb", "1g", 0.5, 0, 0.5], ["Hg", "1h", 0.5, 0.5, 0.5], ["Cl", "2m", 0.2341, 0, 0.8605], ["Cl", "2n", 0.2452, 0.5, 0.8438], ["Cl", "4o", 0.2532, 0.2674, 0.3467]], "relaxed_in": "r²SCAN+rVV10", "starting_structure": "a calculated one from the Alexandria database"}, "values": {"mean_charges_e": {"Ca": 1.61, "Pb": 1.36, "Hg": 1.0, "Cl": -0.7}, "charges_of_unlike_sites_e": {"Cl1": -0.76, "Cl2": -0.72, "Cl3": -0.65}, "mean_basin_volumes_Å3": {"Ca": 13.3, "Pb": 24.1, "Hg": 19.8, "Cl": 32.7}}, "ground_state": {"method": "r²SCAN+rVV10", "program": "our DFT code", "energy_above_hull_meV_per_atom": 47, "magnetic_order": "none"}, "run_times": {"this_property": ["Our DFT code, r²SCAN+rVV10 single point with Bader charges (12 atoms, 108 k-points): 18 s on 16 vCPUs (Intel Xeon)."]}}